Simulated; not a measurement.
{"formula": "CoCrO4", "space_group": "Pnma", "property": "a calculation that gave no result", "of": {"calculation": "magnetocrystalline anisotropy", "settings": {"functional": "r2SCAN", "self-consistent": false}}, "method": {"name": "magnetocrystalline anisotropy, for the crystal as relaxed in r²SCAN+U (U = 2.3 eV on Co and 1 eV on Cr)", "program": "dft"}, "notes": ["The remaining notes are on the crystal's structure and ground state.", "In our tests on oxides, the gap in r²SCAN with a U missed measured ones by 0.5 eV on average, and was about as often too wide as too narrow.", "r²SCAN+U can choose the wrong magnetic order, or give one to a crystal that really has none."], "structure": {"cell": {"a": 10.203, "b": 5.98, "c": 4.904}, "sites": [["Co", "4c", 0.2227, 0.25, 0.0653], ["Cr", "4c", 0.4088, 0.25, 0.6271], ["O", "4c", 0.0668, 0.25, 0.8202], ["O", "4c", 0.384, 0.25, 0.3023], ["O", "8d", 0.1651, 0.5297, 0.2697]], "relaxed_in": "r²SCAN+U (U = 2.3 eV on Co and 1 eV on Cr)", "starting_structure": "a calculated one from the Materials Project"}, "ground_state": {"method": "r²SCAN+U", "program": "dft", "energy_above_hull_meV_per_atom": 63, "magnetic_order": "antiferromagnetic"}, "notes_on_the_results": {"notes": ["The anisotropy is not settled, since the spins' response to spin–orbit coupling comes out unstable. An unstable response may be the method's fault, or the calculated collinear order may be no minimum.", "The remaining notes are on the crystal's structure and ground state.", "The crystal lies 63 meV per atom above another structure of this formula, a measured one (COD 1008104) in space group Cmcm."]}, "run_times": {"this_calculation": ["r²SCAN single point with force-theorem magnetic anisotropy, stopped by an error, 3 runs (24 atoms, 32 k-points, spin-polarised): 1.8 to 3.0 min each on 16 vCPUs (Intel Xeon), summing to 6.9 min."]}}